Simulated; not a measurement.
{"formula": "Ca4Se3S", "space_group": "P4/mmm", "property": "infrared spectrum", "method": {"name": "r²SCAN+rVV10, from the harmonic vibrations at Γ and the Born charges, with the response to a field in r²SCAN", "program": "dft", "known_error": "In our tests of r²SCAN on 200 measured infrared and Raman lines of 41 crystals, half of the frequencies were within 1.6% and nine in ten within 7%, soft ones worst, but no intensity was compared with a measurement."}, "notes": ["By symmetry, the optical modes are 2A1g + 2Eg, seen in Raman spectra alone; and 5A2u + 5Eu, seen in infrared spectra alone.", "Only a few kinds of bond are examined in naming a mode's motion, so it may also stretch others.", "The lines are at their harmonic, transverse frequencies. Stability away from Γ wasn't calculated. Intensities are areas, averaged over directions and for a mole of the formula as it's written. A relative one has the largest as 100, and is null where symmetry forbids the line. Brackets give the direction of the field that is absorbed. Only the main shares of the kinetic energy are given.", "The remaining notes are on the crystal's structure and ground state.", "The gap in r²SCAN+rVV10 is typically 20 to 30% too narrow, by our tests."], "caution": "Some of these results are doubtful; see the notes after them.", "values": {"infrared_active_lines": 10, "strongest_line_cm-1": 199, "its_intensity_km_per_mol": 850, "total_intensity_km_per_mol": 2702, "highest_polar_longitudinal_frequency_cm-1": 313, "lines": [{"frequency_cm-1": 67, "symmetry": "Eg", "relative_intensity": null, "raman_active": true, "kinetic_energy": "Se 69%, Ca 31%"}, {"frequency_cm-1": 72, "symmetry": "Eu (⊥ c)", "relative_intensity": 0, "raman_active": false, "kinetic_energy": "Se 54%, Ca 38%"}, {"frequency_cm-1": 99, "symmetry": "Eu (⊥ c)", "relative_intensity": 2, "raman_active": false, "kinetic_energy": "Ca 52%, Se 28%, S 19%"}, {"frequency_cm-1": 132, "symmetry": "A2u (∥ c)", "relative_intensity": 0, "raman_active": false, "kinetic_energy": "Se 83%, Ca 17%"}, {"frequency_cm-1": 141, "symmetry": "A1g", "relative_intensity": null, "raman_active": true, "kinetic_energy": "Se 77%, Ca 23%"}, {"frequency_cm-1": 159, "symmetry": "A2u (∥ c)", "relative_intensity": 15, "raman_active": false, "kinetic_energy": "Ca 61%, Se 26%"}, {"frequency_cm-1": 191, "symmetry": "Eu (⊥ c)", "relative_intensity": 89, "raman_active": false, "kinetic_energy": "S 65%, Ca 35%", "motion": "stretches Ca–S"}, {"frequency_cm-1": 194, "symmetry": "A2u (∥ c)", "relative_intensity": 65, "raman_active": false, "kinetic_energy": "Ca 74%", "motion": "stretches Ca–Se"}, {"frequency_cm-1": 199, "symmetry": "Eu (⊥ c)", "relative_intensity": 100, "raman_active": false, "kinetic_energy": "Ca 67%, Se 33%", "motion": "stretches Ca–Se"}, {"frequency_cm-1": 203, "symmetry": "Eg", "relative_intensity": null, "raman_active": true, "kinetic_energy": "Ca 69%, Se 31%", "motion": "stretches Ca–Se"}, {"frequency_cm-1": 203, "symmetry": "Eu (⊥ c)", "relative_intensity": 19, "raman_active": false, "kinetic_energy": "Ca 70%, Se 30%", "motion": "stretches Ca–Se"}, {"frequency_cm-1": 215, "symmetry": "A1g", "relative_intensity": null, "raman_active": true, "kinetic_energy": "Ca 77%, Se 23%"}, {"frequency_cm-1": 220, "symmetry": "A2u (∥ c)", "relative_intensity": 1, "raman_active": false, "kinetic_energy": "Ca 68%, Se 20%", "motion": "stretches Ca–Se"}, {"frequency_cm-1": 269, "symmetry": "A2u (∥ c)", "relative_intensity": 26, "raman_active": false, "kinetic_energy": "S 55%, Ca 43%", "motion": "stretches Ca–S and Ca–Se"}]}, "structure": {"cell": {"a": 4.139, "c": 11.698}, "sites": [["Ca", "1a", 0, 0, 0], ["Ca", "1b", 0, 0, 0.5], ["Ca", "2h", 0.5, 0.5, 0.2556], ["Se", "1c", 0.5, 0.5, 0], ["Se", "2g", 0, 0, 0.2518], ["S", "1d", 0.5, 0.5, 0.5]], "relaxed_in": "r²SCAN+rVV10", "starting_structure": "a calculated one from the Open Quantum Materials Database"}, "ground_state": {"method": "r²SCAN+rVV10", "program": "dft", "energy_above_hull_meV_per_atom": 9, "magnetic_order": "none"}, "notes_on_the_results": {"notes": ["The second strongest line, at 191 cm⁻¹, is 89% as strong as the strongest, so a small error could make them change places.", "The Born charges, as means over directions and each element's atoms, are 2.33 for Ca, −2.29 for Se and −2.43 for S."]}, "run_times": {"this_property": ["r²SCAN+rVV10 finite-difference Γ-point phonons with their ground state (8 atoms, 100 k-points): 29 s on 16 vCPUs (AMD EPYC).", "r²SCAN DFPT permittivity and Born charges with their ground state (8 atoms, 100 k-points, further k-points of its own for the field's response): 15 s on 16 vCPUs (AMD EPYC).", "Together these used 12 vCPU-minutes."]}}